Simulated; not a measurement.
{"formula": "Ag3Sn2Si3P6", "space_group": "I-43m", "property": "large polarons", "method": {"name": "r²SCAN, by Fröhlich's model and Feynman's solution of it, from the band masses, the Born charges and the vibrations at Γ", "program": "dft", "known_error": "In our tests on six simple semiconductors and halides, the electrons' coupling lay within 20% of the value that follows from measurements in five (listed by Devreese, arXiv:cond-mat/0004497) and was half of it in CuCl (whose measured phonon we took from memory), and holes, edges of d or f bands and compounds of Pb, Bi or Po weren't tested."}, "notes": ["Spin–orbit coupling is left out. Where an edge is made of the levels of Sn, other than s levels, it can change that carrier's mass severalfold, and the other values change with the mass.", "Masses are in electron masses, at the polar phonons' energy from each band edge, and α is the Fröhlich coupling. The model leaves out short-range forces, which can trap a carrier whatever its α.", "Here k is in the reciprocal vectors of the cell that is given."], "caution": "Some of these results are doubtful; see the notes after them.", "values": {"electron_frohlich_coupling": 0.098, "electron_polaron_binding_meV": 2.0, "electron_polaron_mass_m_e": 0.27, "hole_frohlich_coupling": 0.177, "hole_polaron_binding_meV": 3.6, "hole_polaron_mass_m_e": 0.77, "mean_longitudinal_polar_phonon_meV": 20}, "structure": {"cell": {"a": 10.407}, "sites": [["Ag", "12e", 0.1966, 0, 0], ["Sn", "8c", 0.2053, 0.2053, 0.2053], ["Si", "12d", 0.25, 0.5, 0], ["P", "24g", 0.1257, 0.1257, 0.6266]], "relaxed_in": "r²SCAN", "starting_structure": "a measured one from the Crystallography Open Database"}, "ground_state": {"method": "r²SCAN", "program": "dft", "energy_above_hull_meV_per_atom": 0, "magnetic_order": "none"}, "notes_on_the_results": {"notes": ["ε∞ is 20.53 and ε₀ is 23.8, and 1/ε∞ − 1/ε₀, as a mean over directions, is 0.00669. The longitudinal polar modes that screen most lie between 7 and 59 meV. One mean stands for them only roughly.", "Electrons, at a point near k = (0.71, 0, 0): the conductivity mass is 0.26, and α uses ⟨√m⟩² = 0.27. Summed over the polar modes, α is 0.10, and with a mean phonon of 20 meV the length √(ħ/2mω) is 26.4 Å. The polaron is bound by 2.0 meV, and its mass is 0.27.", "Holes, at a point near k = (0.71, 0.24, 0.24): the conductivity mass is 0.74, and α uses ⟨√m⟩² = 0.89. Summed over the polar modes, α is 0.18, and with a mean phonon of 20 meV the length √(ħ/2mω) is 14.5 Å. The polaron is bound by 3.6 meV, and its mass is 0.77. With the band's anisotropy, the coupling adds to the polaron's mass, to first order, as α = 0.24 would in a round band. By direction and band, the masses run from about 0.25 to 2.6 or more, so one mass stands for them only roughly.", "Each band within 0.12 eV of an edge is calculated out to 0.4 Å⁻¹ from it, and interpolated smoothly between the calculated directions. The conductivity mass is from the carriers' mean squared speed in those bands, by Boltzmann's weights. Their kT is set to two fifths of the phonons' energy, so that a parabolic band's current would be carried at that energy.", "For the coupling and the range of masses, a band is taken as a parabola in each direction, which understates α and the polaron's mass where it flattens further out. Where it doesn't reach the phonons' energy, the parabola is fitted where it comes nearest to that, and is rough. In the coupling, a split-off band counts by its Boltzmann factor at 300 K, or is left out if it's over 0.04 eV away and flat in some direction. A polaron's mass is the conductivity mass times the factor that Feynman's whole solution gives for the ellipsoid that best fits its band.", "With so narrow a calculated gap, ε∞ and a light band's mass can be far off, and the polarons' values with them.", "The remaining notes are on the crystal's structure and ground state.", "In r²SCAN, a gap as narrow as this crystal's is often half the real one, or less."]}, "run_times": {"this_property": ["r²SCAN DFPT Γ-point phonons, permittivity and Born charges with their ground state (28 atoms, 4×4×4 k-mesh, further k-points of its own for the field's response): 6.2 min on 16 vCPUs (AMD EPYC).", "r²SCAN single point with band energies, 3 runs (28 atoms, 4×4×4 k-mesh): from 70 s to 2.8 min (both of those: bands at 190 k-points) on 16 vCPUs (Intel Xeon), summing to 5.2 min.", "r²SCAN single point with band energies, 2 runs (28 atoms, 4×4×4 k-mesh, bands at 1 k-point): 23 to 24 s each on 4 vCPUs (AMD EPYC).", "Together these used 3.1 vCPU-hours."]}}